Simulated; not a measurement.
{"formula": "Li2PbPuS4", "space_group": "P2/m", "property": "effective masses", "method": {"name": "r²SCAN without spin–orbit coupling or phonons, as the bare bands' conductivity masses, averaged over each edge's carriers at 300 K", "program": "The DFT code and BoltzTraP2 26.3.1", "known_error": "We have no test on magnets or on bands as narrow as its electrons', whose masses depend strongly on the functional, and whose real carriers often hop as small polarons."}, "notes": ["A carrier's mass is the harmonic mean over directions.", "The distance to the next band is the least at one k-point, among the states within 0.1 eV of the edge.", "The moments are held in their order, which a real crystal may have lost at 300 K. Another order, even of nearly the same energy, can halve or double a heavy mass.", "In reality an actinide's 5f bands are much changed by spin–orbit coupling and by correlation, which are left out, so the figures for any edge that is made of them are only a rough guide.", "The remaining notes are on the crystal's structure and ground state.", "A partly filled 5f shell has several states in r²SCAN, and a calculation can end in one that is up to 0.1 eV per atom above the lowest, with another gap and another ranking of the magnetic orders.", "r²SCAN puts the filled 5f levels of plutonium too high and the empty ones too low, so the real gap may be much wider than r²SCAN's.", "The ground state's two gaps alone don't show whether spin–orbit coupling has inverted the bands.", "With spin–orbit coupling a gap in r²SCAN is usually too narrow, unless the bands are inverted, so it needn't be nearer the real one than the gap without.", "r²SCAN can choose the wrong magnetic order, or give one to a crystal that really has none."], "caution": "Some of these results are doubtful; see the notes after them.", "structure": {"cell": {"a": 6.595, "b": 3.996, "c": 7.099, "beta": 111.05}, "sites": [["Li", "1a", 0, 0, 0], ["Li", "1f", 0, 0.5, 0.5], ["Pb", "1e", 0.5, 0.5, 0], ["Pu", "1g", 0.5, 0, 0.5], ["S", "2m", 0.2462, 0, 0.7172], ["S", "2n", 0.2469, 0.5, 0.263]], "relaxed_in": "r²SCAN", "starting_structure": "a calculated one from the Alexandria database"}, "values": {"electron_mass_mₑ": 7.2, "electron_masses_by_direction_mₑ": {"along a": 4.1, "along b": 9.3, "normal to the ab plane": 15}, "electron_density_of_states_mass_mₑ": 8.6, "effective_density_of_conduction_states_at_300_K_per_cm3": 6.3e+20, "distance_to_the_next_conduction_band_of_its_spin_eV": 0.03, "hole_mass_mₑ": 1.0, "hole_masses_by_direction_mₑ": {"at 6° from the normal to the ab plane": 0.5, "along b": 1.6, "at 6° from a": 3.7}, "hole_density_of_states_mass_mₑ": 2.5, "effective_density_of_valence_states_at_300_K_per_cm3": 9.8e+19, "distance_to_the_next_valence_band_of_its_spin_eV": 0.23}, "ground_state": {"method": "r²SCAN", "program": "dft", "energy_above_hull_meV_per_atom": 42, "magnetic_order": "antiferromagnetic"}, "notes_on_the_results": {"notes": ["Spin–orbit coupling, which is left out, takes much of r²SCAN's gap, so the real masses may be far from these, and even several times lighter.", "The gap of these bands, 0.25 eV, is well under HSE06's, 0.68, so their edges may be other states than the real ones, or have other shapes.", "The magnetic cell is twice as large as the crystal's primitive cell. That folds the bands, so the next band can be the same one, brought from another wavevector.", "The remaining notes are on the crystal's structure and ground state.", "The ground state's moments on plutonium are the spins alone, without the orbital moments that spin–orbit coupling brings. The real moments on plutonium, and their order, may be quite different, or they may vanish."]}, "run_times": {"this_property": ["r²SCAN single point with band energies, 6 runs (16 atoms, 5×5×5 k-mesh, spin-polarised): from 39 s (bands at 1 k-point) to 1.7 min (bands at 320 k-points) on 16 vCPUs (Intel Xeon), summing to 7.6 min.", "BoltzTraP2, band interpolation and Boltzmann transport (16 atoms, 10 bands, 569 irreducible k-points): 7 s on 4 vCPUs (Intel Xeon).", "Together these used 2.0 vCPU-hours."]}}